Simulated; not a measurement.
{"formula": "CaZn2", "space_group": "P6_3/mmc", "property": "dilute substitutional solute", "of": {"solute": "Sn"}, "method": {"name": "r²SCAN supercell, relaxed in a fixed cell and corrected for its strain", "program": "dft", "known_error": "In pure non-magnetic metals, plain r²SCAN missed 22 measured heats of solution by 0.13 eV on average and up to 0.5, 32 changes of volume by 0.6 Å³ and up to 3.8, with transition metals' the worst, and 18 bindings with a vacancy by 0.07 eV and up to 0.2, and all three heats at saturation were 0.3 to 0.7 eV too high; no compound was checked."}, "notes": ["One atom of Sn took the place of one of Zn or Ca in a supercell of 48 atoms that repeats every 10.4 Å, and the atoms were relaxed in the fixed cell. Each of three unlike sites was calculated.", "An element's sites are numbered in the order in which the structure lists them.", "The remaining notes are on the crystal's structure and ground state.", "A real form can lie above another if it is made at high pressure or temperature. DFT can also misrank two forms, as r²SCAN puts rutile above anatase, and hcp Co above bcc."], "caution": "The crystal's structure or ground state is in some doubt; see the notes after the results.", "values": {"replaces": "Zn", "site": ["Zn", "2a", 0, 0, 0], "heat_of_solution_from_its_element_eV": -0.93, "chemical_potential_of_the_replaced_atom_for_that_heat_from_its_element_eV": -0.34, "heat_of_solution_at_saturation_eV": 0.63, "change_of_volume_Å3_per_solute_atom": 10.8}, "structure": {"cell": {"a": 5.534, "c": 8.808}, "sites": [["Ca", "4f", "1/3", "2/3", 0.0577], ["Zn", "2a", 0, 0, 0], ["Zn", "6h", 0.8351, 0.6702, 0.25]], "relaxed_in": "r²SCAN", "starting_structure": "a calculated one from the Materials Project"}, "ground_state": {"method": "r²SCAN", "program": "dft", "energy_above_hull_meV_per_atom": 21, "magnetic_order": "none"}, "notes_on_the_results": {"notes": ["Its heat of solution on Zn1 is −0.93 eV, counted from grey Sn (space group Fd-3m), so dissolving it gives off heat. That is for the growth of the host that favours the solute most, with a chemical potential, counted from the element at 0 K, of −0.34 eV for Zn, in equilibrium with solid Ca₂Zn₃ from Alexandria. The heat would be −0.78 eV on Zn2 and 0.06 eV on Ca, in the growth that favours each. So those differences needn't be site preferences. The Sn prefers the site of Zn1 to that of Ca by 1.21 eV where the host is grown poorest in Zn, and the site of Zn1 to that of Ca by 0.88 eV where it is poorest in Ca. At saturation the heat on Zn1 is 0.63 eV, with chemical potentials, counted from the elements at 0 K, of −1.45 eV for Sn and −0.23 eV for Zn, in equilibrium with solid Ca₂Zn₇ from Alexandria and solid Ca₂Sn from the Materials Project. That heat depends on how stable solid Ca₂Zn₇ really is, for which only a predicted structure was used. The higher the heat at saturation, the less dissolves. r²SCAN puts grey tin about 0.1 eV too low beside the metal, which raises a heat that is counted from it.", "With the Sn on Zn1, relaxing moves the nearest atoms: 6 Zn by 0.13 Å outwards; 6 Ca by 0.03 Å outwards. The Sn stays on the site, and as nearest neighbours has 6 Zn at 2.84 Å and 6 Ca at 3.27 Å. By the cell's stress and the host's bulk modulus, each atom of Sn would swell the crystal by 10.8 Å³, or 56% of a mean atom's volume. For the fixed cell's strain, 0.01 eV has been taken off its energy there. This state has no moments, and no run started with one on the solute.", "On Zn2 the Sn would change the volume by +11.2 Å³, and has 6 Zn at 2.83 to 2.91 Å and 6 Ca at 3.19 to 3.26 Å. On Ca it would change the volume by −5.3 Å³, and has 12 Zn at 3.20 to 3.30 Å and 4 Ca at 3.25 to 3.28 Å.", "No site between the atoms was calculated. Each cell was relaxed again after the Sn had been pushed 0.3 Å off its place, so that no symmetry could hold it. That gained no more than 0.02 eV. A lower form may still have been missed. Zero-point motion and the entropy of vibrations are left out.", "The remaining notes are on the crystal's structure and ground state.", "The crystal lies 21 meV per atom above another structure of this formula, one from the Materials Project in space group Imma."]}, "run_times": {"this_property": ["Choice of a supercell: 3 s on 16 vCPUs (AMD EPYC).", "r²SCAN single point, 3 runs (12 atoms, 756 k-points): 38 to 68 s each on 4 vCPUs, summing to 2.9 min.", "r²SCAN single point, 3 runs (48 atoms, 189 k-points): 94 s to 4.3 min each on 16 vCPUs, summing to 7.9 min.", "r²SCAN relaxation in a fixed cell, 9 runs (48 atoms, 16 k-points): from 11 s (3 steps) to 1.7 min (5 steps) on 16 vCPUs, summing to 5.1 min.", "Together these used 3.7 vCPU-hours.", "Its runs, timed or not, include those on the perfect crystal, but not any shared ones behind its elements' energies and its competing phases."]}}